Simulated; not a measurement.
{"formula": "NbMnRuAl", "space_group": "F-43m", "property": "Mössbauer parameters", "of": {"nucleus": "99Ru"}, "method": {"name": "r²SCAN", "program": "dft", "known_error": "In our tests its isomer shifts missed 11 measured ones by 0.06 mm/s on average, of a range of 1.9."}, "notes": ["The parameters are for atoms at rest. Velocities are for the γ ray of 89.4 keV. The coupling is eQVzz, for the excited level's tabulated quadrupole moment Q of +231 mb (Stone, IAEA, INDC(NDS)-0833, 2021).", "The hyperfine field rests on the calculated magnetic order, leaves out its orbital and dipolar parts, which can be as large, and isn't given as a value. In our tests on two oxides, with parallel spins, it was 0.9 and 2.9 times the measured one.", "The isomer shift is against Ru metal, from the density at the nucleus by a straight line that is fitted to the measured shifts of 11 sites. Four of those are complex ions, which we calculated in salts of our own choice. We haven't compared this nucleus's calculated couplings with measured ones.", "The gradients are those of the magnetic state, whose order, uneven filling of the orbitals or slight distortion can give a site a gradient or an asymmetry that the structure's symmetry forbids.", "The remaining notes are on the crystal's structure and ground state.", "r²SCAN can give a metal moments that are too large, or that the real one lacks, and can choose the wrong order."], "caution": "The crystal's structure or ground state is in some doubt; see the notes after the results.", "values": {"sites": {"Ru": {"isomer_shift_mm_per_s": -0.1, "quadrupole_coupling_mm_per_s": 0.1, "Vzz_1e21_V_per_m2": 1.31, "asymmetry": 0, "Vzz_axis": "along ⟨100⟩", "contact_hyperfine_field_T": null}}}, "structure": {"cell": {"a": 6.183}, "sites": [["Nb", "4a", 0, 0, 0], ["Mn", "4c", 0.25, 0.25, 0.25], ["Ru", "4d", 0.75, 0.75, 0.75], ["Al", "4b", 0.5, 0.5, 0.5]], "relaxed_in": "r²SCAN", "starting_structure": "a calculated one from the Open Quantum Materials Database"}, "ground_state": {"method": "r²SCAN", "program": "dft", "energy_above_hull_meV_per_atom": 63, "magnetic_order": "antiferromagnetic"}, "notes_on_the_results": {"notes": ["At Ru the calculation gives a contact hyperfine field of size 4.6 T.", "By Löwdin's projections, Ru's d orbitals hold 7.43 electrons, and dxy + dx²−y² − (dxz + dyz)/2 − dz² is +0.02, with z along the axis of Vzz. These counts move charge from anions to cations, so they compare only between sites with like neighbours, and to about 0.03 electron. A positive imbalance makes Vzz more positive, but uneven p orbitals, which aren't counted, often outweigh it.", "The structure's symmetry would allow no gradient at Ru, but the magnetic order, or a distortion too slight to be shown, breaks that symmetry.", "The remaining notes are on the crystal's structure and ground state.", "In its magnetic order, a distortion strains the crystal by up to 0.8%, which is averaged out in the structure that is given."]}, "run_times": {"this_property": ["r²SCAN single point with electric field gradients, 2 runs (8 atoms, spin-polarised): 55 s (1,600 k-points) and 1.8 min (3,380 k-points) on 16 vCPUs (AMD EPYC).", "r²SCAN single point (8 atoms, 2,048 k-points, spin-polarised): 87 s on 16 vCPUs (AMD EPYC).", "Together these used 66 vCPU-minutes."]}}